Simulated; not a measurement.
{"formula": "CuSiF6", "space_group": "P-1", "property": "refractive index and optical absorption", "method": {"name": "r²SCAN by independent particles, moved to HSE06's gap, without excitons, local fields, phonons or spin–orbit coupling", "program": "dft", "known_error": "We have no test on magnets, and in our tests on 54 other crystals with direct gaps over 1.2 eV, it missed the refractive index measured below the gap by 3% on average."}, "notes": ["The onsets share the error of HSE06's gap. In our tests on 44 magnetic insulators of 3d metals, HSE06 missed the measured gap, mostly an edge of absorption, by 0.7 eV on average, and was usually too wide.", "Coordinates of k are in the reciprocal axes of the conventional cell.", "The remaining notes are on the crystal's structure and ground state.", "r²SCAN can choose the wrong magnetic order, or give one to a crystal that really has none."], "caution": "Some of these results are doubtful; see the notes after them.", "structure": {"cell": {"a": 4.728, "b": 4.881, "c": 5.023, "alpha": 63.03, "beta": 89.78, "gamma": 61.38}, "sites": [["Cu", "1a", 0, 0, 0], ["Si", "1f", 0.5, 0, 0.5], ["F", "2i", 0.1499, 0.1227, 0.262], ["F", "2i", 0.2635, 0.1268, 0.7298], ["F", "2i", 0.4191, 0.4184, 0.2871]], "relaxed_in": "r²SCAN", "starting_structure": "a calculated one from the Alexandria database"}, "values": {"refractive_index_at_long_wavelengths": 1.42, "electronic_permittivity": 2.03, "refractive_index_at_589_nm": 1.43, "refractive_index_at_589_nm_by_polarisation": {"at 58° from b": 1.4, "at 37° from b": 1.44, "at 43° from a": 1.45}, "birefringence_at_long_wavelengths": 0.048, "birefringence_at_589_nm": 0.052, "abbe_number": 96, "onset_of_direct_absorption_at_1_per_μm_eV": 4.82, "onset_above_band_gap_eV": 0.02, "onset_of_direct_absorption_at_10_per_μm_eV": 7.13, "direct_absorption_at_589_nm_per_μm": 0, "efficiency_of_an_ideal_solar_cell_0.5_μm_thick_by_direct_absorption_percent": 0.0}, "ground_state": {"method": "r²SCAN", "program": "dft", "energy_above_hull_meV_per_atom": 2, "magnetic_order": "ferromagnetic", "kind_of_order_is_decided_in_this_method": false}, "notes_on_the_results": {"notes": ["Every transition is moved up by 3.56 eV, which makes the least direct gap 4.82 eV, as in HSE06. That is also its band gap, to within 0.02 eV.", "The transition across r²SCAN's least direct gap, at a point near k = (−0.3, 0.35, 0.5), is forbidden or nearly so: its Kane energy 2|p|²/m is under 0.01 eV. No transition at that point up to 3.0 eV higher has a mean Kane energy of 1 eV.", "Some polarisation reaches 1 per μm at 4.82 eV, and each has done so by 6.01 eV. But they don't all reach it at once until 10.19 eV.", "Up to 12 eV, the mean ε₂, smoothed by 0.1 eV, has peaks of 0.65 at 7.4 eV, 0.50 at 8.8 eV and 0.46 at 10.5 eV.", "The shift exceeds the gap that it corrects, so the strength of the absorption near the edge is uncertain. Where that absorption is strong, the index is uncertain too, even at long wavelengths. In a magnet one shift for all transitions is crude, and those within an ion's own shell, which colour many such crystals, are missing.", "The remaining notes are on the crystal's structure and ground state.", "The crystal's relaxation began in space group R-3 with 8 atoms in the primitive cell, and didn't keep that symmetry.", "The magnetic order is undecided, since the lowest states are too close to rank with confidence.", "The gap depends on the order: in r²SCAN and on the same k-points, another state, with opposed spins and no net moment, has a gap that is 0.09 eV wider.", "Without a U, the gap in r²SCAN of a compound with moments on an open d shell can be several times too narrow."]}, "run_times": {"this_property": ["HSE06 single point with band energies (8 atoms, 80 k-points, bands at 6 k-points, spin-polarised): 27 s on 16 vCPUs (AMD EPYC).", "r²SCAN single point with independent-particle optics (8 atoms, 448 k-points, 55 bands, k·p interpolation between the k-points, spin-polarised): 29 s on 16 vCPUs (AMD EPYC).", "r²SCAN single point with independent-particle optics (8 atoms, 448 k-points, 1 k-point for the optics, 11 empty bands, spin-polarised): 31 s on 16 vCPUs (AMD EPYC).", "Together these used 23 vCPU-minutes."]}}